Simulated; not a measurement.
{"formula": "Cs4La3PuO8", "space_group": "R-3m", "property": "magnetic ground state among collinear orders", "method": {"name": "r²SCAN", "program": "dft", "known_error": "On compounds of Ce, Yb and the actinides in our tests, it told rightly whether a magnet has a net moment or is an antiferromagnet in 29 of 41, and gave moments to 30 of 43 that have no magnetic order."}, "notes": ["The moments are spins alone, and a site's is that within a sphere whose radius is about 0.4 of its atom's shortest bond.", "The values with spin–orbit coupling rest on a further run, with no atom moved and the spins started along c. All the others leave it out. A small change in an actinide's spin doesn't show that the coupling matters little.", "A partly filled 5f shell has several states in r²SCAN, and a calculation can end in one that is up to 0.1 eV per atom above the lowest, with another gap and another ranking of the magnetic orders.", "The moments on plutonium are the spins alone, without the orbital moment, which opposes the spin and is usually as large or larger. The real moments on plutonium, and their order, may be quite different, or they may vanish. With five 5f electrons plutonium's real moment is about 1 μB at most, and with six it is zero, so a larger spin here doesn't mean a larger real moment.", "r²SCAN puts the filled 5f levels of plutonium too high and the empty ones too low, so the real gap may be much wider than r²SCAN's, as it was by 1.5 to 2 eV in our tests of three dioxides.", "With spin–orbit coupling a gap in r²SCAN is usually too narrow, so it needn't be nearer the real one than the gap without."], "caution": "Some of these results are doubtful; see the notes after them.", "values": {"magnetic_order": "ferromagnetic", "kind_of_order_is_decided_in_this_method": false, "net_moment_μB_per_formula_unit": 5.0, "magnetisation_T": 0.17, "site_moments_μB": {"Pu": 4.4}, "with_spin_orbit": {"sizes_of_spin_moments_μB": {"Pu": 4.2}, "net_spin_moment_μB_per_formula_unit": 4.83}, "without_it_on_the_same_k_points": {"sizes_of_spin_moments_μB": {"Pu": 4.4}, "net_spin_moment_μB_per_formula_unit": 5.0}, "list_of_orders_from_another_structure_or_filling": [{"order": "parallel spins", "energy_meV_per_magnetic_atom": 0}, {"order": "spins opposed in none of the Pu–Pu pairs at 7.49 Å and all at 8.13 Å", "energy_meV_per_magnetic_atom": 0.2}, {"order": "spins opposed in 2/3 of the Pu–Pu pairs at 7.49 Å and 2/3 at 8.13 Å", "energy_meV_per_magnetic_atom": 0.7}, {"order": "spins opposed in 2/3 of the Pu–Pu pairs at 7.49 Å and 1/3 at 8.13 Å", "energy_meV_per_magnetic_atom": 0.7}]}, "structure": {"cell": {"a": 7.485, "c": 20.653}, "sites": [["Cs", "3a", 0, 0, 0], ["Cs", "9e", 0.5, 0, 0], ["La", "9d", 0.5, 0, 0.5], ["Pu", "3b", 0, 0, 0.5], ["O", "6c", 0, 0, 0.2234], ["O", "18h", 0.1632, 0.8368, 0.5565]], "relaxed_in": "r²SCAN", "starting_structure": "a calculated one from the Alexandria database"}, "ground_state": {"method": "r²SCAN", "program": "dft", "energy_above_hull_meV_per_atom": 17}, "notes_on_the_results": {"notes": ["By their coarse meshes of k-points, the list's energies can be several meV off.", "The runs in the list of orders had another structure, spin state or filling of the orbitals than the ground state, so their energies don't measure the coupling of its spins.", "The magnetic order is undecided, since the lowest states are too close to rank with confidence. One of them has opposed spins and no net moment, and the values are for another. The spins lie 7.5 Å or more apart and hardly couple, so they would be paramagnetic at all but the lowest temperatures.", "This is the lowest state found from ten collinear starts. The list's distances and energies, per Pu, are from rougher runs with fewer k-points, on one structure close to the final one. With the two compared states relaxed and with the full k-points, the best other state lies 0.2 meV per Pu higher.", "Parallel spins gain 237 meV per Pu on leaving the crystal's symmetry, under which the electrons share a degenerate level's orbitals equally. That comes from filling some of those orbitals rather than others, together with the distortion, and mostly from the filling if the atoms hardly move.", "Spin–orbit coupling, which the search of orders leaves out, splits an f shell's levels by itself, so the real crystal may gain nothing by distorting.", "A distortion to a lower symmetry strains the crystal by up to 0.2% and shifts atoms by up to 0.01 Å, which is averaged out in the structure that is given. Before that averaging, Pu has 6 O (4 at 2.41 and 2 at 2.43 Å)."]}}